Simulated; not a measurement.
{"formula": "Zr3Fe7Co2", "space_group": "R-3m", "property": "relaxed structure and formation energy", "method": {"name": "r²SCAN", "program": "dft", "known_error": "On magnetic metals in our tests, it missed measured formation enthalpies by 0.08 eV per atom and volumes by 2% on average. Its competing phases and elements may have used any of our builds. Put on one zero, their energies agreed within 0.13 meV per atom in nine of ten, but about one magnetic run in fifty ended in another state."}, "notes": ["A learned potential took the relaxation's first steps, and DFT finished it. No distortion of lower symmetry was looked for, except any that an order of spins or orbitals brings, so the crystal may be unstable against one.", "The hull is built from a list of measured and predicted phases of these elements, in the same method. Most of those were relaxed by a learned potential and then loosely by DFT, which in a few left the potential's cell as it was.", "In our tests the cohesive energies of 22 transition metals missed by 0.4 eV per atom on average, and a compound carries its elements' errors in proportion.", "The states at the Fermi level are averaged over about 0.1 eV.", "A label such as Zr1 counts that element's sites, in the structure's order.", "The formation energy is relative to ω-Zr (lower in r²SCAN than its usual form), ferromagnetic bcc Fe and ferromagnetic fcc Co (lower in r²SCAN than its usual form).", "Our list of phases has no other structure of this formula, so none was compared.", "r²SCAN puts the magnetic metals Cr, Fe and Co too low in energy beside many of their compounds, so one that has been made can seem unstable, most of all where that element is among its competing phases. In our tests, the formation energies of CoSb, Co₂P, Zr₂Co, HfCo₂, FeGe, FeSi and Cr₃Si lay about 0.1 to 0.2 eV per atom above measured ones, but those of Pt's alloys with Cr or Fe (CrPt₃, FePt, FePt₃ and Fe₃Pt) lay about as far below.", "r²SCAN can give a metal moments that are too large, or that the real one lacks, and can choose the wrong order."], "values": {"formation_energy_eV_per_atom": -0.148, "energy_above_hull_meV_per_atom": 63, "cohesive_energy_eV_per_atom": 5.08, "band_gap_eV": 0.0, "states_at_fermi_level_per_eV_per_atom": 0.76, "unenhanced_sommerfeld_coefficient_mJ_per_K2_per_mol_of_atoms": 1.8, "density_g_per_cm3": 7.66, "volume_Å3_per_atom": 14.13, "magnetic_order": "ferrimagnetic", "kind_of_order_is_decided_in_this_method": true, "net_moment_μB_per_formula_unit": 17.04, "dimensions_of_bonding": 3, "is_polar": false, "nearest_neighbours_Å": {"Fe–Co": 2.44, "Fe–Fe": 2.46, "Zr–Co": 2.85, "Zr–Fe": 2.85}, "neighbours": {"Zr1": "6 Co at 2.85 Å, 12 Fe at 3.17 Å and 2 Zr at 3.41 Å", "Zr2": "12 Fe (6 at 2.85, 3 at 2.91 and 3 at 2.97 Å) and 4 Zr (3 at 3.09 and 1 at 3.41 Å)", "Fe1": "6 Fe at 2.48 Å and 6 Zr at 2.91 Å [icosahedron]", "Fe2": "2 Co at 2.44 and 2.46 Å, 5 Fe (2 at 2.46 and 3 at 2.48 Å) and 5 Zr (2 at 2.85, 1 at 2.97 and 2 at 3.17 Å) [icosahedron]", "Co": "6 Fe (3 at 2.44 and 3 at 2.46 Å), 3 Zr at 2.85 Å and 3 Co at 2.85 Å"}, "lowest_mixture_of_other_formulas": [{"formula": "ZrFe2", "space_group": "Fd-3m", "share_of_atoms": 0.667, "formation_energy_eV_per_atom": -0.199, "structure_is_from": "the Materials Project"}, {"formula": "FeCo", "space_group": "Pm-3m", "share_of_atoms": 0.278, "formation_energy_eV_per_atom": -0.219, "structure_is_from": "the Materials Project"}, {"formula": "ZrCo", "space_group": "Pm-3m", "share_of_atoms": 0.056, "formation_energy_eV_per_atom": -0.318, "structure_is_from": "the Materials Project"}], "energy_above_that_mixture_meV_per_atom": 63}, "structure": {"cell": {"a": 4.941, "c": 24.063}, "sites": [["Zr", "3a", 0, 0, 0], ["Zr", "6c", 0, 0, 0.1419], ["Fe", "3b", 0, 0, 0.5], ["Fe", "18h", 0.1658, 0.8342, 0.2506], ["Co", "6c", 0, 0, 0.3329]], "relaxed_in": "r²SCAN", "before_relaxation": {"source": "a calculated one from the Alexandria database", "space_group": "R-3m", "cell": {"a": 4.893, "c": 24.132}, "sites": [["Zr", "3a", 0, 0, 0], ["Zr", "6c", 0, 0, 0.1412], ["Fe", "3b", 0, 0, 0.5], ["Fe", "18h", 0.1654, 0.8346, 0.2501], ["Co", "6c", 0, 0, 0.3331]]}}, "notes_on_the_results": {"notes": ["The relaxed crystal is itself among the listed phases, one from Alexandria."]}, "run_times": {"relaxation_and_ground_state": ["The learned potential PET-OMat, first guess at the structure, which DFT may not use (12 atoms): 11 s on 4 vCPUs (Intel Xeon).", "r²SCAN single point, 2 runs (12 atoms, spin-polarised): 26 s (64 k-points) and 44 s (256 k-points, light settings) on 4 vCPUs (AMD EPYC).", "r²SCAN relaxation, 4 runs (spin-polarised): from 21 s (12 atoms, 256 k-points, 6 steps) to 1.7 min (24 atoms, 120 k-points, 7 steps) on 16 vCPUs, summing to 3.6 min.", "r²SCAN single point, 7 runs (12 atoms, 256 k-points, light settings): from 12 s to 51 s (spin-polarised) on 4 vCPUs (AMD EPYC), summing to 3.6 min.", "r²SCAN single point, 10 runs (spin-polarised): from 17 s (12 atoms, 500 k-points) to 75 s (12 atoms, 256 k-points, light settings) on 16 vCPUs, summing to 6.2 min.", "r²SCAN single point with band energies (12 atoms, 500 k-points, bands at 150 k-points, spin-polarised): 15 s on 16 vCPUs (AMD EPYC).", "Together these used 3.0 vCPU-hours."]}}